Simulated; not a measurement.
{"property": "binding of a point defect to a dislocation", "host": "GaN", "host_structure": "wurtzite", "dislocation": "threading screw (c-type) dislocation", "burgers_vector": "[0001], 5.18 Å long", "line": "[0001]", "form": "a bonding that the learned potential proposed", "defect": "Ni in place of Ga", "series": ["Substitutes for Ga, and its vacancy, at the threading screw (c-type) dislocation in GaN, by defect", "Ni in place of Ga at the dislocations of GaN, by dislocation"], "definition": "The defect's energy in the perfect crystal less that at its best place found at the core, each over the same cell without it, so that a positive value means attraction. The defect is defined by the atoms added and removed, and may take any shape. The main value has the Fermi level at the middle of each method's own gap, and on each side the charge that HSE06 makes stable there, among those found. The cores' own bands keep their filling.", "cell": "A periodic cell of 672 atoms, 10.4 Å long along the line, has two straight dislocations of opposite sign. Each lies 18 Å from the nearest other, and the cell was strained to cancel its mean stress, except along the line. One dislocation takes the defect.", "method": "Plane-wave PAW DFT in our DFT code, at 0 K, with no vibrations or spin–orbit coupling. Every run has a cutoff of 330 eV (the middle of its fade, and below the program's default for many elements) and Gaussian smearing of 0.01 eV. r²SCAN relaxed the structures, at its own lattice. The values in HSE06 and a dielectric-dependent r²SCAN hybrid (18.4% exact exchange, which is 1/ε∞ in r²SCAN) are single points on those. Each supercell's energy follows our DFT code's search for lower electronic states, magnetic ones included. The reference is a perfect supercell of 672 atoms with the same length along the line. Forces are under 0.02 eV/Å, at the k-point (¼, ¼, ¼). Charged cells have Kumagai and Oba's correction, with r²SCAN's static permittivity (a mean of 9.9), and the two cells are aligned by the potential at the atoms farthest from the cores. A charge counts only where our own test finds its carriers bound to the defect, and not spread through the cell or along a core. A carrier that only a hybrid's own relaxation would trap is missed.", "search": "At the core the learned potential PET-OMat made 62 relaxations, from unlike sites and from random leaps. At each charge of the main search another learned potential relaxed 42 starts. DFT relaxed 14 structures: the lowest of those and some sites picked for their strain or bonding, and at other charges its own lowest. The perfect crystal was searched likewise, with 4 in DFT.", "known_errors": "This kind of calculation missed its small check against measurements. In Si, r²SCAN binds neutral O 44% and neutral B 90% more strongly than measured, and neutral Au 53% more weakly, though measurements average over sites. A weaker check of sites, mostly against images of nitride alloys, passed with 9 of 10: in eight cases in GaN, AlN and diamond (four from one experiment) r²SCAN puts the solute on the observed side of the core, as its size alone would, and in GaN it picks the dislocation that gathers more Al, but not the one that gathers more Mg. Binding energies in other hosts, and the charge levels, are unchecked. In 15 repeats, a cell with 1.8 times the atoms changed r²SCAN's binding by 0.025 eV (3%) on average, and by up to 0.08 eV (20%) for a charged dopant in GaAs. In 5, a longer line changed it by 0.016 eV (1%) on average. In 29 random cases, two searches from different seeds, one twice as wide and neither with exchanges of atoms, gave main values within 0.05 eV in 25. For a vacancy and an interstitial in SiC they differed by 0.6 and 0.7 eV (19 and 66%). In 6 cases the energy at some charge differed by over 0.1 eV, so the other charges and the levels are less sure. On 67 bindings in 14 semiconductors, r²SCAN in VASP differed by 0.024 eV (2%) on average, and at most by 0.18 eV (43%), for Cu in InP. That leaves out five in which VASP ended in another spin state, and those in which it gave no value. In 58 tests of r²SCAN, PBEsol and RPBE on small cells, these settings gave forces within 0.5% of those at 600 eV with the default cores.", "charge": {"at_the_core": 0, "in_the_perfect_crystal": 0}, "binding_energy_eV": {"r²SCAN": 2.51, "HSE06": 2.45, "dielectric-dependent r²SCAN hybrid": 2.28}, "agreement": "All find attraction. They span 0.23 eV, or 10% of their mean size.", "by_charge": {"+1": {"r²SCAN at the core": "3 N at 1.82–1.92 Å, 0.0 μB", "r²SCAN in the perfect crystal": "leaves holes in a band"}, "0": {"r²SCAN at the core": "3 N + 2 Ga at 1.86–2.29 Å, 1.0 μB", "r²SCAN in the perfect crystal": "4 N at 1.94–1.95 Å, 3.0 μB", "binding_eV": {"r²SCAN": 2.51, "HSE06": 2.45}}, "−1": {"r²SCAN at the core": "2 N + 1 Ga at 1.85–2.28 Å, 0.0 μB", "r²SCAN in the perfect crystal": "4 N at 2.01–2.02 Å, 2.0 μB", "binding_eV": {"r²SCAN": 2.01, "HSE06": 1.49}}}, "charge_levels": {"about": "Transitions between the charges that count, in eV above the perfect crystal's valence edge, so with no shallow, hydrogen-like ones. HSE06 has only the charges that r²SCAN makes stable in or near its gap, at the core or in the crystal. The core's are given only within the window in which the clean core stays neutral, as judged by the clean array's bands and by opening a bond to trap two carriers, with like trials of one.", "r²SCAN": {"crystal's_gap": 2.37, "in_the_perfect_crystal": {"0/−1": 1.51}, "window": [1.02, 2.25], "at_the_core": {"+1/0": 1.28, "0/−1": 2.01}, "binding_eV_with_the_Fermi_level_at_the_window's_ends": [2.77, 2.01]}, "HSE06": {"crystal's_gap": 3.21, "in_the_perfect_crystal": {"0/−1": 1.67}, "window": [1.36, 3.07], "at_the_core": {"+1/0": 1.58, "0/−1": 2.63}, "binding_eV_with_the_Fermi_level_at_the_window's_ends": [2.67, 1.49]}}, "by_place": {"about": "r²SCAN's binding at each unlike place that it relaxed, with the charge 0 there and in the perfect crystal.", "columns": ["x from the core's middle (Å)", "y", "the clean site's volume (% over the crystal's)", "nearest atoms", "binding (eV)"], "rows": [[0.5, -0.9, 9.0, "3 N + 2 Ga at 1.86–2.29 Å, with 1 μB, for 3 in the crystal", 2.51], [0.6, -1.0, 9.0, "3 N + 1 Ga at 1.88–2.31 Å, with 1 μB, for 3 in the crystal", 2.45], [-1.5, 0.6, 7.6, "3 N + 1 Ga at 1.90–2.26 Å, with 1 μB, for 3 in the crystal", 2.4], [-1.8, 1.5, -1.7, "3 N at 1.71–1.97 Å, with 1 μB, for 3 in the crystal", 1.58], [2.4, 0.5, -2.9, "3 N at 1.83–1.88 Å, with 1 μB, for 3 in the crystal", 1.56], [1.9, -3.5, -3.5, "4 N at 1.90–1.94 Å", 0.29], [-10.8, -8.9, 0.0, "4 N at 1.94–1.95 Å", 0.01, "between the dislocations"]]}, "structures_in_r²SCAN": {"about": "Of the main states. Atoms are given in Å from the guest, with z along the line, and at the core y normal to {1-100}. The crystal's nearest neighbours are 1.95 Å apart. A Löwdin charge depends on its basis, and suits only a comparison of the two places.", "clean_core": {"period_ang": 5.18, "in_5.18_ang_of_line": {"rings_of_3_4_5_or_7_atoms": {"4": 2, "7": 12}, "atoms_without_their_four_usual_neighbours": {"Ga bonded to 1 Ga and 3 N": 2, "N bonded to 3 Ga and 1 N": 2}}, "shortest_and_longest_bonds_ang": {"Ga–N": [1.88, 2.18], "Ga–Ga": [2.25, 2.25], "N–N": [1.48, 1.48]}, "least_and_greatest_bond_angle_deg": [73, 135]}, "at_the_core": {"ang_from_the_core's_middle": 1.1, "clean_site's_Voronoi_volume_percent_over_the_crystal's": 9.0, "clean_site's_neighbours": {"Ga": 1, "N": 3}, "electron's_potential_energy_at_the_clean_site_over_the_far_atoms'_eV": 0.29, "nearest_atoms": "3 N + 2 Ga at 1.86–2.29 Å", "ang_off_its_site": 0.25, "host_atoms_that_moved_over_0.3_bonds": 0, "Lowdin_charge_e": 0.88, "moment_added_to_the_cell_muB": 1.0, "guest's_Hirshfeld_moment_muB": 0.67, "atoms": ["Ni 0.00 0.00 0.00", "N -0.13 -1.74 -0.64", "N 1.21 1.29 0.69", "N -0.51 0.46 -2.00", "Ga 1.30 1.29 -1.35", "Ga -1.76 1.26 0.74", "Ga 1.36 -2.53 0.29", "Ga -0.28 -1.46 -2.56", "Ga -0.21 -1.44 2.59", "Ga 2.84 0.29 1.01", "Ga -1.82 -2.48 -0.40", "N -1.77 1.11 -2.38", "N -0.40 0.46 3.17", "N 2.96 -1.48 0.02", "N -1.71 -2.43 1.57", "N -1.64 1.11 2.72", "N -3.40 0.29 0.57"]}, "in_the_perfect_crystal": {"nearest_atoms": "4 N at 1.94–1.95 Å", "ang_off_its_site": 0.01, "host_atoms_that_moved_over_0.3_bonds": 0, "Lowdin_charge_e": 1.37, "moment_added_to_the_cell_muB": 3.0, "guest's_Hirshfeld_moment_muB": 1.85, "relaxation_volume_from_the_cell's_pressure_ang3": -0.6, "atoms": ["Ni 0.00 0.00 0.00", "N -1.59 -0.92 -0.63", "N 1.59 -0.92 -0.63", "N 0.00 1.84 -0.63", "N 0.00 0.00 1.95", "Ga 0.00 1.83 -2.58", "Ga 1.59 -0.92 -2.58", "Ga -1.59 -0.92 -2.59", "Ga -1.59 -0.92 2.59", "Ga 0.00 1.84 2.59", "Ga 1.59 -0.92 2.59", "Ga -1.59 2.75 0.01", "Ga -1.58 -2.75 0.01", "Ga -3.18 0.00 0.01", "Ga 1.59 2.75 0.01", "Ga 3.18 0.00 0.01", "Ga 1.58 -2.76 0.01", "N 0.00 0.00 -3.23"]}}, "run_times": ["r²SCAN relaxation of the host alone in the dipole's cell, with a search for lower electronic states, in our DFT code (672 atoms): 733 s on 32 vCPUs (AMD EPYC).", "a search of a defect's sites and shapes, with the learned potential PET-OMat, 2 runs (672 atoms): 168 to 303 s each on 16 vCPUs (AMD EPYC, Intel Xeon).", "r²SCAN relaxation of the defect in the dipole's cell, with a search for lower electronic states, in our DFT code, 14 runs (672 atoms): 1,599 to 6,278 s each on 32 vCPUs (AMD EPYC, Intel Xeon).", "relaxations with a learned potential, and not DFT, 6 runs (672 atoms): 5 to 16 s each on one shared H100.", "r²SCAN relaxation of the host after the guest has left, in the dipole's cell, with a search for lower electronic states, in our DFT code (672 atoms): 43 s on one H100.", "HSE06 single point of the defect in the dipole's cell, with a search for lower electronic states, in our DFT code, 3 runs (672 atoms): 125 to 416 s each on one H100.", "HSE06 single point of the host alone in the dipole's cell, with a search for lower electronic states, in our DFT code (672 atoms): 83 s on one H200.", "r²SCAN relaxation of carriers that the clean core traps, in the dipole's cell, with a search for lower electronic states, in our DFT code, 8 runs (672 atoms): 875 to 9,835 s each on 32 vCPUs (AMD EPYC, AMD EPYC 9755, Intel Xeon).", "HSE06 single point of carriers that the clean core traps, in the dipole's cell, with a search for lower electronic states, in our DFT code (672 atoms): 83 s on one H200.", "HSE06 single point of carriers that the clean core traps, in the dipole's cell, with a search for lower electronic states, in our DFT code, which lacked memory, which ended unfinished, 2 runs: 1,740 to 2,451 s each on 60 vCPUs (AMD EPYC).", "HSE06 single point of carriers that the clean core traps, in the dipole's cell, with a search for lower electronic states, in our DFT code, 2 runs (672 atoms): 4,085 to 4,305 s each on 32 vCPUs (Intel Xeon).", "dielectric-dependent r²SCAN hybrid single point of the defect in the dipole's cell, with a search for lower electronic states, in our DFT code (672 atoms): 155 s on one H100.", "dielectric-dependent r²SCAN hybrid single point of the host alone in the dipole's cell, with a search for lower electronic states, in our DFT code (672 atoms): 111 s on one H100.", "r²SCAN relaxation of the host alone in the perfect supercell, with a search for lower electronic states, in our DFT code (672 atoms): 531 s on 32 vCPUs (AMD EPYC).", "r²SCAN relaxation of the defect in the perfect supercell, with a search for lower electronic states, in our DFT code, 4 runs (672 atoms): 1,840 to 3,114 s each on 32 vCPUs (AMD EPYC).", "HSE06 single point of the defect in the perfect supercell, with a search for lower electronic states, in our DFT code, 2 runs (672 atoms): 102 to 426 s each on one H100.", "HSE06 single point of the host alone in the perfect supercell, with a search for lower electronic states, in our DFT code (672 atoms): 81 s on one H100.", "dielectric-dependent r²SCAN hybrid single point of the defect in the perfect supercell, with a search for lower electronic states, in our DFT code (672 atoms): 138 s on one H100.", "dielectric-dependent r²SCAN hybrid single point of the host alone in the perfect supercell, with a search for lower electronic states, in our DFT code (672 atoms): 99 s on one H200."]}